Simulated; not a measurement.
{"material": "amorphous SiO₂/largely crystalline HfO₂ with an oxide layer of 50% Tm and 50% Zr", "family": "dipole layers between amorphous silica and largely crystalline hafnia", "design": {"dopant": "Tm", "codopant": "Zr", "share": 50}, "added_cations_1e14_per_cm2": {"Tm": 3.63, "Zr": 3.63}, "method": "Learned potentials made this structure. NEP89 quenched the two films, and PET-MAD relaxed them, and then, with every mass set to 25 u, melted the middle of the stack at 5000 K, held it at 3200 K for 4.5 ps, cooled it to 1400 K in 9 ps and then to 100 K, and relaxed it. r²SCAN in our DFT code at 500 eV (PAW, Γ point, dipole correction) then relaxed it for up to 12 steps, towards 0.12 eV/Å. Atoms tagged 0 stayed where the potentials put them, and those tagged 2 moved as one body. The undoped stacks' and crystalline oxides' values were calculated beforehand in our DFT code, with the same PAW files. A threshold shift is the vacuum step of a blank, which is the same stack with a layer of HfO₂, less this stack's. The learned potential is poor for open 4f shells, so it melted Lu in place of Tm, and only the DFT relaxation tells the two apart. There Tm is trivalent, with its 4f electrons held in the core, so their levels are left out of the gap.", "check_against_measurements": "This method missed its check: for six elements, differences between mean shifts were 0.32 V off, where 0.25 was allowed and predicting no change gives 0.44. That supports a large change's direction, and not its size. The other quantities are unchecked. No measured shift was compared for Tm. No measured shift was compared for Zr.", "limits": "There is no silicon channel, gate metal or fixed charge, and the layer was put at the interface by hand. The potentials have no explicit long-range electrostatics. PET-MAD's energies favour large dipoles more than r²SCAN's do, so it probably exaggerates differences between layers. The slab's free faces can set its gap. The melt's height is fixed by an assumed volume for each oxide, which the added thickness mostly repeats.", "note": "This is one small glass. Its step scatters from glass to glass by 0.6 to 1.2 V, depending on the layer, so only the mean of many is a prediction. A state's shares are as our DFT code divides it among the atoms, and another division would give other shares.", "caution": "Some of these results are doubtful; see the notes after them.", "zero_of_the_shifts": "The blank only adds HfO₂ to HfO₂, which should shift nothing, yet its vacuum step lies 0.26 ± 0.05 V from that of the stack with no layer, for an unknown cause. So the zero of these shifts is unsure by about that much, and those from the blank were mostly more negative than the measured ones. This layer's mean shift is negative from the blank and positive from the stack with no layer, so the calculation doesn't show which way it moves a threshold.", "threshold_shift_of_all_cells_V": {"mean": -0.135, "standard_error": 0.071, "cells": 128, "mean_from_the_stack_with_no_layer": 0.13}, "r2SCAN": {"vacuum_step_hafnia_less_silica_eV": -2.351, "slab_gap_eV": 3.799, "highest_filled_state_shares": {"Si": 0.03, "O": 0.96, "Hf": 0.0, "Zr": 0.01, "Tm": 0.01}, "lowest_empty_state_shares": {"Si": 0.0, "O": 0.39, "Hf": 0.6, "Zr": 0.0, "Tm": 0.0}, "threshold_shift_V": 0.572, "largest_force_left_eV_per_angstrom": 0.073, "dopants": {"Tm": {"effective_coordination_number": 4.76, "oxygen_bond_angstrom": 2.189, "share_of_its_oxygens_on_Si": 0.56, "share_of_its_oxygens_on_Hf": 0.33}, "Zr": {"effective_coordination_number": 4.6, "oxygen_bond_angstrom": 2.037, "share_of_its_oxygens_on_Si": 0.6, "share_of_its_oxygens_on_Hf": 0.3}}, "Si_O_Si_bridges": 40, "oxygens_on_one_Si": 16, "O_O_bonds": 0}, "structure_from_the_learned_potentials": {"cell_angstrom": [10.5, 10.5, 29.0], "elements": "Si O O Si O O O O O O O O O O Si O O O O Si O Si O Si O O O Si O O Si O Si Si O O O O O Si O O Si Si Si Si Si O O O O O O Si Si O O O Si Si Si Si O O O O O O Si Si O O O O O Hf O O Hf Hf O O O Hf Hf O Hf O Hf O O Hf O O O O O O O O O O Hf Hf O Hf O Hf Hf Hf O O Hf O O O O O O O O Hf O O O O O O Hf O O Hf O Hf Hf O Hf O Hf Hf Hf O O O O O Zr O O O Zr O O Zr O Zr Tm O Tm O O Tm O O O Tm", "tags": "0110000011001011011111110101001001100110111010111110011011000011000001101222211212122212221112222212212111211111211122111211212112221111222121221111111111111111111111", "positions_angstrom": [[5.218, 5.362, 7.899], [2.851, 8.59, 11.977], [8.575, 3.514, 9.376], [4.324, 3.213, 6.01], [1.137, 1.319, 5.825], [6.629, 0.207, 6.028], [0.399, 10.289, 7.98], [4.559, 6.758, 7.34], [3.296, 3.618, 9.746], [0.816, 10.281, 11.93], [2.836, 3.386, 5.368], [2.194, 7.564, 6.556], [1.05, 8.661, 9.903], [7.838, 1.337, 8.145], [1.773, 3.392, 9.252], [9.099, 6.096, 9.879], [4.456, 1.588, 6.138], [8.993, 8.762, 9.637], [5.224, 3.751, 11.601], [4.459, 1.148, 13.95], [5.225, 5.346, 9.49], [4.246, 10.012, 9.371], [2.934, 0.07, 10.205], [6.365, 0.313, 11.579], [0.028, 6.51, 5.407], [8.386, 6.81, 14.4], [10.154, 7.907, 7.561], [1.878, 9.572, 10.974], [5.563, 3.87, 5.134], [4.366, 4.037, 7.432], [9.046, 3.326, 13.436], [4.326, 9.26, 6.187], [7.028, 4.199, 5.835], [9.549, 4.812, 9.024], [0.449, 1.157, 15.412], [3.38, 8.829, 8.552], [7.637, 2.713, 6.044], [6.896, 7.354, 10.742], [1.142, 2.124, 13.12], [1.472, 2.885, 6.104], [9.878, 9.036, 14.088], [8.966, 7.607, 12.076], [8.47, 7.454, 10.496], [0.607, 7.782, 6.237], [3.377, 8.951, 13.503], [0.201, 0.11, 6.358], [9.674, 7.518, 13.564], [7.162, 9.746, 12.452], [9.906, 3.739, 12.113], [7.337, 1.36, 10.751], [5.359, 9.967, 10.568], [1.792, 2.91, 7.696], [9.182, 0.542, 6.047], [4.884, 3.848, 10.072], [7.441, 2.294, 9.404], [9.522, 5.233, 7.457], [5.928, 2.873, 9.245], [1.17, 2.471, 10.473], [10.381, 8.952, 8.793], [7.81, 1.194, 6.543], [5.103, 0.162, 6.58], [3.623, 8.076, 7.126], [0.656, 4.595, 9.318], [5.311, 0.707, 15.251], [5.194, 0.178, 8.188], [0.514, 9.245, 5.523], [6.644, 5.122, 7.13], [0.252, 3.848, 5.631], [9.777, 5.136, 5.87], [0.942, 3.191, 11.912], [2.556, 7.933, 14.438], [8.309, 4.967, 5.148], [8.723, 4.961, 17.756], [5.467, 8.458, 22.042], [5.468, 5.739, 21.857], [1.97, 6.994, 23.439], [1.969, 5.74, 21.857], [5.297, 4.717, 18.131], [9.197, 5.696, 19.646], [5.465, 1.738, 23.431], [0.241, 9.777, 20.268], [3.715, 0.445, 23.795], [3.431, 1.863, 19.589], [7.216, 9.576, 22.328], [0.217, 4.331, 22.345], [1.964, 3.213, 22.049], [4.04, 8.449, 18.758], [7.213, 2.885, 23.865], [8.964, 1.738, 23.433], [8.966, 3.216, 22.052], [0.472, 6.602, 13.466], [3.594, 3.485, 18.322], [8.87, 1.719, 13.454], [7.216, 8.14, 23.861], [1.96, 0.49, 21.844], [8.971, 5.744, 21.863], [8.963, 0.491, 21.844], [1.969, 8.46, 22.041], [8.656, 7.52, 18.82], [0.214, 2.885, 23.866], [5.465, 0.487, 21.843], [3.9, 2.65, 14.262], [3.716, 4.328, 22.338], [1.813, 0.58, 19.798], [0.248, 1.788, 19.505], [7.354, 8.878, 18.335], [3.718, 8.142, 23.86], [0.085, 8.517, 18.438], [5.39, 5.774, 19.785], [1.968, 6.034, 19.759], [7.265, 4.783, 20.032], [3.775, 7.001, 20.148], [5.468, 6.992, 23.44], [5.429, 10.002, 18.086], [3.695, 9.901, 20.128], [7.121, 2.031, 19.796], [7.213, 0.444, 23.8], [3.72, 5.697, 23.812], [3.209, 0.055, 13.809], [8.81, 2.18, 17.856], [4.97, 8.693, 13.87], [3.718, 9.576, 22.324], [0.298, 4.599, 20.178], [0.235, 7.052, 19.885], [7.218, 5.697, 23.818], [2.11, 7.856, 18.518], [8.968, 8.463, 22.05], [0.169, 7.452, 16.789], [8.84, 0.935, 19.725], [5.467, 3.212, 22.046], [0.225, 5.697, 23.821], [1.963, 1.738, 23.432], [1.296, 10.383, 17.943], [5.368, 0.931, 19.581], [7.126, 3.459, 18.078], [9.091, 10.095, 18.18], [0.218, 9.578, 22.326], [0.212, 0.443, 23.801], [8.97, 6.995, 23.446], [0.241, 1.528, 17.327], [7.216, 4.33, 22.343], [1.927, 2.684, 17.15], [3.714, 2.886, 23.861], [0.222, 8.141, 23.859], [6.957, 4.05, 16.11], [9.889, 3.848, 14.833], [5.378, 9.339, 15.855], [7.201, 9.976, 20.107], [5.389, 1.18, 12.621], [4.561, 5.955, 13.315], [2.478, 6.049, 13.292], [3.689, 4.463, 20.178], [7.108, 8.702, 16.356], [8.508, 5.119, 15.64], [7.69, 4.198, 13.616], [10.368, 0.406, 13.587], [2.136, 6.907, 16.408], [2.324, 5.164, 15.052], [5.489, 4.098, 13.532], [3.986, 8.176, 16.741], [5.902, 7.501, 18.895], [1.82, 3.073, 14.927], [2.475, 5.239, 17.977], [1.979, 4.384, 12.289], [5.338, 2.28, 18.024], [6.7, 7.751, 12.751]]}, "structure_after_r2SCAN": {"cell_angstrom": [10.5, 10.5, 29.0], "elements": "Si O O Si O O O O O O O O O O Si O O O O Si O Si O Si O O O Si O O Si O Si Si O O O O O Si O O Si Si Si Si Si O O O O O O Si Si O O O Si Si Si Si O O O O O O Si Si O O O O O Hf O O Hf Hf O O O Hf Hf O Hf O Hf O O Hf O O O O O O O O O O Hf Hf O Hf O Hf Hf Hf O O Hf O O O O O O O O Hf O O O O O O Hf O O Hf O Hf Hf O Hf O Hf Hf Hf O O O O O Zr O O O Zr O O Zr O Zr Tm O Tm O O Tm O O O Tm", "tags": "0110000011001011011111110101001001100110111010111110011011000011000001101222211212122212221112222212212111211111211122111211212112221111222121221111111111111111111111", "positions_angstrom": [[5.218, 5.362, 7.899], [2.851, 8.615, 11.865], [8.587, 3.517, 9.37], [4.324, 3.213, 6.01], [1.137, 1.319, 5.825], [6.629, 0.207, 6.028], [0.399, 10.289, 7.98], [4.559, 6.758, 7.34], [3.292, 3.637, 9.753], [0.776, 10.279, 11.833], [2.836, 3.386, 5.368], [2.194, 7.564, 6.556], [1.066, 8.628, 9.861], [7.838, 1.337, 8.145], [1.78, 3.417, 9.226], [9.098, 6.112, 9.85], [4.456, 1.588, 6.138], [8.992, 8.802, 9.623], [5.204, 3.767, 11.613], [4.412, 1.2, 13.832], [5.218, 5.346, 9.491], [4.241, 10.015, 9.353], [2.919, 0.115, 10.145], [6.366, 0.311, 11.535], [0.028, 6.51, 5.407], [8.383, 6.845, 14.337], [10.154, 7.907, 7.561], [1.867, 9.599, 10.892], [5.563, 3.87, 5.134], [4.366, 4.037, 7.432], [9.013, 3.357, 13.294], [4.326, 9.26, 6.187], [7.028, 4.199, 5.835], [9.555, 4.815, 9.017], [0.39, 1.167, 15.257], [3.38, 8.829, 8.552], [7.637, 2.713, 6.044], [6.871, 7.394, 10.611], [1.061, 2.106, 13.006], [1.472, 2.885, 6.104], [9.854, 9.051, 13.997], [8.901, 7.598, 12.01], [8.45, 7.472, 10.419], [0.607, 7.782, 6.237], [3.35, 9.007, 13.381], [0.201, 0.11, 6.358], [9.651, 7.54, 13.47], [7.164, 9.744, 12.411], [9.872, 3.753, 11.971], [7.357, 1.344, 10.724], [5.339, 9.946, 10.561], [1.792, 2.91, 7.696], [9.182, 0.542, 6.047], [4.884, 3.848, 10.076], [7.454, 2.301, 9.394], [9.522, 5.233, 7.457], [5.937, 2.881, 9.261], [1.154, 2.454, 10.392], [10.381, 8.952, 8.793], [7.81, 1.194, 6.543], [5.103, 0.162, 6.58], [3.623, 8.076, 7.126], [0.668, 4.626, 9.318], [5.242, 0.791, 15.16], [5.194, 0.178, 8.188], [0.514, 9.245, 5.523], [6.644, 5.122, 7.13], [0.252, 3.848, 5.631], [9.777, 5.136, 5.87], [0.899, 3.183, 11.811], [2.535, 7.98, 14.306], [8.309, 4.967, 5.148], [8.685, 5.029, 17.578], [5.445, 8.556, 21.84], [5.446, 5.837, 21.655], [1.949, 7.092, 23.237], [1.948, 5.838, 21.655], [5.247, 4.811, 17.918], [9.171, 5.787, 19.452], [5.443, 1.836, 23.228], [0.227, 9.854, 20.077], [3.694, 0.543, 23.593], [3.392, 1.948, 19.388], [7.194, 9.674, 22.126], [0.196, 4.429, 22.143], [1.943, 3.311, 21.846], [4.03, 8.529, 18.593], [7.192, 2.983, 23.663], [8.942, 1.836, 23.231], [8.945, 3.314, 21.85], [0.46, 6.636, 13.353], [3.55, 3.562, 18.125], [8.786, 1.763, 13.35], [7.194, 8.238, 23.659], [1.939, 0.588, 21.642], [8.949, 5.842, 21.661], [8.942, 0.589, 21.642], [1.947, 8.558, 21.839], [8.638, 7.607, 18.649], [0.193, 2.983, 23.664], [5.444, 0.585, 21.641], [3.848, 2.698, 14.13], [3.695, 4.426, 22.135], [1.782, 0.668, 19.592], [0.212, 1.86, 19.323], [7.344, 8.958, 18.149], [3.697, 8.24, 23.658], [0.07, 8.602, 18.245], [5.368, 5.85, 19.575], [1.94, 6.128, 19.568], [7.234, 4.868, 19.844], [3.759, 7.072, 19.955], [5.446, 7.09, 23.238], [5.415, 10.084, 17.911], [3.678, 9.996, 19.946], [7.083, 2.119, 19.612], [7.192, 0.542, 23.598], [3.698, 5.795, 23.61], [3.164, 0.106, 13.694], [8.763, 2.271, 17.675], [4.938, 8.767, 13.744], [3.696, 9.674, 22.122], [0.271, 4.689, 19.98], [0.208, 7.138, 19.702], [7.196, 5.795, 23.616], [2.091, 7.951, 18.355], [8.946, 8.561, 21.848], [0.149, 7.492, 16.64], [8.801, 1.028, 19.528], [5.446, 3.31, 21.844], [0.203, 5.796, 23.618], [1.942, 1.836, 23.23], [1.289, 10.46, 17.753], [5.331, 1.021, 19.388], [7.089, 3.533, 17.89], [9.074, 10.197, 17.979], [0.197, 9.676, 22.124], [0.19, 0.541, 23.599], [8.948, 7.093, 23.244], [0.189, 1.589, 17.132], [7.195, 4.428, 22.14], [1.877, 2.757, 16.964], [3.693, 2.984, 23.659], [0.2, 8.239, 23.657], [6.905, 4.106, 15.924], [9.889, 3.872, 14.679], [5.36, 9.411, 15.701], [7.191, 10.069, 19.922], [5.373, 1.194, 12.536], [4.559, 6.047, 13.191], [2.471, 6.097, 13.144], [3.669, 4.536, 19.982], [7.086, 8.764, 16.189], [8.51, 5.154, 15.479], [7.696, 4.283, 13.477], [10.273, 0.418, 13.45], [2.138, 6.975, 16.252], [2.36, 5.228, 14.912], [5.476, 4.173, 13.544], [3.994, 8.222, 16.593], [5.902, 7.591, 18.744], [1.76, 3.158, 14.738], [2.439, 5.318, 17.801], [1.932, 4.361, 12.271], [5.304, 2.364, 17.843], [6.616, 7.737, 12.618]]}, "notes_on_the_results": {"known_limit": "Where our DFT code holds a lanthanide's 4f shell in the core, it uses pslibrary's PAW files with an added f projector. That projector was set by agreement with VASP, so a repeat in VASP isn't wholly independent. "}, "run_times": ["melt and quench of 2 cells with the learned potential PET-MAD, 64 runs (166 atoms): 2,627 to 6,850 s each on 4 vCPUs (AMD EPYC, Intel Xeon).", "r²SCAN relaxation in our DFT code, 128 runs (166 atoms): 137 to 1,995 s each on 16 vCPUs (AMD EPYC, Intel Xeon).", "HSE06 single point in our DFT code, 4 runs (166 atoms): 693 to 1,357 s each on 16 vCPUs (AMD EPYC, Intel Xeon)."]}